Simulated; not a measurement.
{"formula": "InSbO4", "space_group": "P2_1/c", "property": "refractive index and optical absorption", "method": {"name": "r²SCAN by independent particles, moved to HSE06's gap, without excitons, local fields, phonons or spin–orbit coupling", "program": "dft", "known_error": "In our tests on 54 crystals with direct gaps over 1.2 eV, it missed the refractive index measured below the gap by 3% on average, while Abbe numbers were about a quarter too high, and absorption near the edge was often only half the measured."}, "notes": ["If p, d or f levels of Sb form a band edge, spin–orbit coupling mixes them, which can brighten a weak or forbidden transition, though not one that parity forbids, and can shrink the spread between polarisations.", "The onsets share the error of HSE06's gap. In our tests on 31 oxides and halides of Zn, Cd, Ga, In, Ge, Sn or Sb, HSE06's gap was nearly always narrower than the measured one, by 0.55 eV on average.", "The remaining notes are on the crystal's structure and ground state.", "The crystal lies 12 meV per atom above another structure of this formula, one from Alexandria in space group P2_1/c too but with its atoms arranged differently.", "The gap of an oxide of Zn, Cd, In or tetravalent Sn in r²SCAN is often half the real one."], "values": {"refractive_index_at_long_wavelengths": 1.97, "electronic_permittivity": 3.88, "refractive_index_at_589_nm": 2.02, "refractive_index_at_589_nm_by_polarisation": {"at 29° from a": 2.01, "at 18° from c": 2.01, "along b": 2.03}, "birefringence_at_long_wavelengths": 0.027, "birefringence_at_589_nm": 0.023, "abbe_number": 25, "onset_of_direct_absorption_at_1_per_μm_eV": 3.16, "onset_above_band_gap_eV": 0.22, "onset_of_direct_absorption_at_10_per_μm_eV": 4.69, "direct_absorption_at_589_nm_per_μm": 0, "efficiency_of_an_ideal_solar_cell_0.5_μm_thick_by_direct_absorption_percent": 3.3}, "structure": {"cell": {"a": 7.516, "b": 5.245, "c": 7.434, "beta": 100.9}, "sites": [["In", "4e", 0.1587, 0.2427, 0.3575], ["Sb", "4e", 0.3311, 0.7478, 0.1854], ["O", "4e", 0.1001, 0.5698, 0.1861], ["O", "4e", 0.193, 0.0547, 0.1032], ["O", "4e", 0.3221, 0.6039, 0.9364], ["O", "4e", 0.4335, 0.0776, 0.8061]], "relaxed_in": "r²SCAN", "starting_structure": "a calculated one from the Materials Project"}, "ground_state": {"method": "r²SCAN", "program": "dft", "energy_above_hull_meV_per_atom": 12, "magnetic_order": "none"}, "notes_on_the_results": {"notes": ["Every transition is moved up by 1.03 eV, which makes the least direct gap 2.94 eV, as in HSE06. That is also its band gap.", "The transition across r²SCAN's least direct gap, at Γ, is weak: its Kane energy 2|p|²/m is 0.45 eV, as a mean over polarisations. The first transition at that point whose mean Kane energy is 1 eV or more lies 0.41 eV higher.", "Some polarisation reaches 1 per μm at 3.06 eV, and at 3.37 eV all of them do, a spread of 0.31 eV. The first polarisation lies along b and the last at 38° from a, 90° apart.", "Up to 10 eV, the mean ε₂, smoothed by 0.1 eV, has a peak of 2.9 at 8.5 eV.", "Sunlight (AM1.5G) offers 2.2 mA/cm² above the band gap of 2.94 eV, of which a film 500 nm thick on a mirror, with no reflection at its front, absorbs 1.4. With only the radiative loss of a perfect absorber with that gap, a film's efficiency would be 3.3%."]}, "run_times": {"this_property": ["HSE06 single point with band energies (24 atoms, 45 k-points, bands at 7 k-points): 36 s on 16 vCPUs (AMD EPYC).", "r²SCAN single point with independent-particle optics (24 atoms, 54 k-points, 170 bands, k·p interpolation between the k-points): 82 s on 4 vCPUs (AMD EPYC).", "r²SCAN single point with independent-particle optics (24 atoms, 54 k-points, 1 k-point for the optics, 33 empty bands): 28 s on 4 vCPUs (AMD EPYC).", "Together these used 17 vCPU-minutes."]}}